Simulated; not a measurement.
{"formula": "TiSn(BO3)2", "space_group": "R-3", "property": "elastic stiffness", "method": {"name": "r²SCAN, from the stresses under strains of about 1% with the atoms relaxed, at 0 K", "program": "dft", "known_error": "In our tests of r²SCAN on semiconductors and insulators without moments, the bulk modulus was typically 6% from the measured one (167 crystals), and the shear modulus 4%, mostly too high (57)."}, "notes": ["The constants are the independent ones, in Voigt's notation, with x along a and y in the plane of a and b.", "The first three moduli are a polycrystal's, as Hill's means of Reuss's and Voigt's bounds, and they give the sound speeds and the Debye temperature. The hydrostatic bulk modulus is a single crystal's, in the limit of zero pressure. The minimum conductivity is Cahill's estimate of what vibrations alone would carry in the same solid fully disordered, at high temperature, and isn't the crystal's.", "An elastically stable crystal can still have unstable vibrations.", "The values leave out spin–orbit coupling.", "The remaining notes are on the crystal's structure and ground state.", "The gap in r²SCAN is typically 20 to 30% too narrow, by our tests."], "caution": "Some of these results are doubtful; see the notes after them.", "values": {"bulk_modulus_GPa": 121, "shear_modulus_GPa": 54.3, "young_modulus_GPa": 142, "poisson_ratio": 0.3, "elastically_stable": true, "elastic_constants_GPa": {"C11": 282, "C12": 83.0, "C13": 84.3, "C33": 120, "C44": 36.5, "C14": 15.1, "C15": -11.9}, "density_g_per_cm3": 4.24, "hydrostatic_bulk_modulus_GPa": 110, "bulk_modulus_bounds_GPa": [110, 132], "shear_modulus_bounds_GPa": [45.3, 63.3], "universal_anisotropy_index": 2.2, "bulk_over_shear_modulus": 2.23, "young_moduli_along_x_y_z_GPa": [207, 207, 80.9], "linear_compressibilities_along_x_y_z_per_TPa": [1.21, 1.21, 6.65], "longitudinal_sound_speed_km_per_s": 6.76, "transverse_sound_speed_km_per_s": 3.58, "mean_sound_speed_km_per_s": 4.0, "debye_temperature_K": 533, "minimum_lattice_thermal_conductivity_W_per_m_K": 1.6}, "structure": {"cell": {"a": 4.898, "c": 16.073}, "sites": [["Ti", "3a", 0, 0, 0], ["Sn", "3b", 0, 0, 0.5], ["B", "6c", 0, 0, 0.264], ["O", "18f", 0.0266, 0.4233, 0.4048]], "relaxed_in": "r²SCAN", "starting_structure": "a calculated one, made by putting other elements into a structure from the Materials Project or the Crystallography Open Database and relaxing it with the learned potential PET-OMat"}, "ground_state": {"method": "r²SCAN", "program": "dft", "energy_above_hull_meV_per_atom": 66, "magnetic_order": "none"}, "notes_on_the_results": {"notes": ["The crystal is so anisotropic that its polycrystal's shear modulus, and what follows from that, is only a rough guide."]}, "run_times": {"this_property": ["r²SCAN relaxation in a fixed cell for the elastic constants, 4 runs (10 atoms, 196 k-points): from 7 s (1 step) to 50 s (5 steps) on 4 vCPUs, summing to 98 s.", "r²SCAN relaxation in a fixed cell for the elastic constants (10 atoms, 196 k-points, 5 steps): 5 s on one H100 GPU.", "Together these used 6.5 vCPU-minutes and 5 s of an H100."]}}